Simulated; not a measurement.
{"formula": "AgMoO2(PO4)", "space_group": "P2_1/c", "property": "point defect", "of": {"defect": "interstitial H"}, "method": {"name": "DD-RSH-CAM supercell at one k-point, with the atoms held where r²SCAN left them after a search in PBEsol, and corrected for its size", "program": "VASP 6.6.1, with our DFT code for the band gap and the permittivities, and pydefect 0.10.1 for the correction"}, "notes": ["Charges from +1 to −1 were calculated, in a supercell of 144 atoms whose images lie 12.7 Å apart. There, at one mean-value k-point, away from Γ, VASP relaxed twelve defect structures with PBEsol, and then, with r²SCAN, the best at each charge that the defect held. A relaxation stops, often at its first step in the second functional, once it is predicted to gain under 4 meV more in the first or 8 meV in the second, and that gain is counted. One that runs out of steps may have up to 50 meV left. The size correction (after Kumagai and Oba) uses a static permittivity of 12.9 to 18.3 by axis.", "VASP then ran DD-RSH-CAM on four of the defect's structures and on the perfect cell, with the atoms held. Those are the states that were stable in r²SCAN or might become so, and the hybrid hasn't tested any other charge. The valence-band top is the perfect cell's highest level, moved by r²SCAN's step from its k-point to the true top, and the gap of 4.8 eV is DD-RSH-CAM's by our DFT code. DD-RSH-CAM's share of exact exchange falls from 100% at short range to 23% at long range, which is the inverse of the crystal's electronic permittivity, and is half way between at 0.4 Å. Where a band edge is made of d levels whose shell isn't full, DD-RSH-CAM's gap can be far too wide: by 1 to 3 eV in the monoxides from MnO to NiO (Liu et al., 2020, J. Phys.: Condens. Matter 32, 015502). In our tests it is 0.7 eV too wide in TiO₂, whose shell is empty, and in LiCoO₂, whose cobalt has no moment, it is 6.5 eV where HSE06 gives 4.2.", "Only its likeliest places were calculated, so a lower one may have been missed. Only the nearest neighbours are listed, so longer bonds may be left out.", "The remaining notes are on the crystal's structure and ground state.", "r²SCAN puts Cu's and Ag's filled d levels too high, so such a compound's gap is typically 0.8 to 1.5 eV too narrow, and can close."], "caution": "Some of these results are doubtful; see the notes after them.", "values": {"host_band_gap_eV": 4.83, "stable_charges": [1, 0], "further_charges_may_be_stable": true, "transition_levels": [{"charges": "+1/0", "above_valence_band_eV": 2.73, "below_conduction_band_eV": 2.1}]}, "structure": {"cell": {"a": 6.346, "b": 11.924, "c": 13.408, "beta": 115.66}, "sites": [["Ag", "4e", 0.0829, 0.213, 0.1255], ["Ag", "4e", 0.3725, 0.7019, 0.8587], ["Mo", "4e", 0.1438, 0.1014, 0.8851], ["Mo", "4e", 0.3759, 0.6019, 0.1311], ["P", "4e", 0.1897, 0.1129, 0.4356], ["P", "4e", 0.3663, 0.5414, 0.6233], ["O", "4e", 0.0373, 0.1644, 0.7556], ["O", "4e", 0.0626, 0.5683, 0.1208], ["O", "4e", 0.1072, 0.9613, 0.8581], ["O", "4e", 0.1492, 0.6164, 0.5959], ["O", "4e", 0.1957, 0.2374, 0.4656], ["O", "4e", 0.2741, 0.6752, 0.0078], ["O", "4e", 0.2918, 0.0704, 0.0624], ["O", "4e", 0.2955, 0.096, 0.3526], ["O", "4e", 0.3342, 0.0509, 0.5429], ["O", "4e", 0.444, 0.7037, 0.2316], ["O", "4e", 0.4765, 0.1083, 0.9174], ["O", "4e", 0.4961, 0.5248, 0.7476]], "relaxed_in": "r²SCAN", "starting_structure": "a calculated one from the Materials Project"}, "ground_state": {"method": "r²SCAN", "program": "our DFT code", "energy_above_hull_meV_per_atom": 0, "magnetic_order": "none"}, "notes_on_the_results": {"notes": ["As the Fermi level rises through the gap, the defect's charge goes from +1 to 0. (+1/0) lies 2.73 eV above the valence-band top and 2.10 eV below the conduction-band bottom. No negative state was found to be stable in the gap (but no starting structure put a second electron into the first one's distortion).", "Counting from the valence-band top, the study from r²SCAN's energies, in HSE06's gap of 3.4 eV, has (+1/0) at 2.00 eV. That puts (+1/0) 1.35 eV below HSE06's conduction-band bottom. That study's energy at a charge of 0 isn't plain r²SCAN's, whose self-interaction tends to spread a carrier. The trapped electron's energy is taken from its orbital, as calculated in the same structure without that carrier.", "At a charge of +1, it has 1 O at 1.03 Å. At a charge of 0, with one unpaired electron and 81% of the atoms' spin on one Mo, it has 1 O at 0.99 Å.", "At a charge of 0, DD-RSH-CAM leaves a force of 2.2 eV/Å, net of any in the perfect cell, on an atom, so that state might gain up to some tenths of an eV by relaxing. With self-interaction taken out, the study in r²SCAN traps an electron 1.35 eV from the conduction-band bottom, at a charge of 0. Methods can differ by half an eV or more on such a carrier, even on one structure."], "on_the_method": {"known_error": "This sort of defect wasn't checked systematically, but donors' levels deeper than 0.1 eV were 0.4 eV from measured ones on average, and anion vacancies' 0.2 eV."}}, "run_times": {"this_property": ["Our DFT code, r²SCAN DFPT permittivity and Born charges with their ground state (72 atoms, 20 k-points, further k-points of its own for the field's response): 5.1 min on 16 vCPUs (Intel Xeon).", "Our DFT code, RPA@r²SCAN dielectric matrix at one q-point with its ground state (72 atoms, 2 k-points, 3,815 empty bands, 100 eV screening cutoff): 13 min on 16 vCPUs (Intel Xeon).", "Our DFT code, DD-RSH-CAM single point (72 atoms, 6 k-points): 4.5 min on 32 vCPUs (Intel Xeon).", "Our DFT code, DD-RSH-CAM's screened stand-in single point with band energies (72 atoms, 6 k-points, bands at 1 k-point): 7.2 min on 32 vCPUs (Intel Xeon).", "Our DFT code, r²SCAN single point (72 atoms, 12 k-points): 20 s on 16 vCPUs (Intel Xeon).", "Our DFT code, HSE06 single point with band energies (72 atoms, 6 k-points, bands at 1 k-point): 4.4 min on 32 vCPUs (Intel Xeon).", "Our DFT code, r²SCAN single point with band energies (72 atoms, 24 k-points, bands at 4 k-points): 16 s on 16 vCPUs (AMD EPYC).", "Our DFT code, r²SCAN DFPT Γ-point phonons, permittivity and Born charges with their ground state (72 atoms, 20 k-points, further k-points of its own for the field's response): 19 min on 16 vCPUs (Intel Xeon).", "pydefect, finite-size charge corrections, 19 runs: 2 to 3 s each on 4 vCPUs, summing to 45 s.", "Its runs, timed or not, include those on the perfect crystal, and the semilocal search for the defect's structures."]}}